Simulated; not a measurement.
{"formula": "ZnInF3", "space_group": "Cmcm", "property": "band gap under pressure", "method": {"name": "r²SCAN+rVV10, from cells of slightly less and more volume with the shape and atoms relaxed, at 0 K", "program": "dft", "known_error": "In our tests of r²SCAN on nine mostly stiff crystals without moments, the gap's dE/d ln V was on average 1.0 eV from the measured one and its dE/dP 7 meV per GPa, though a soft crystal's error per GPa can be many times that."}, "notes": ["Its molecules, chains or layers are only weakly bound to one another, so the modulus, and any slope per GPa, is rough."], "caution": "Some of these results are doubtful; see the notes after them.", "structure": {"cell": {"a": 3.033, "b": 12.036, "c": 7.933}, "sites": [["Zn", "4a", 0, 0, 0], ["In", "4c", 0, 0.2834, 0.25], ["F", "4c", 0, 0.9673, 0.25], ["F", "8f", 0, 0.3876, 0.514]], "relaxed_in": "r²SCAN+rVV10", "starting_structure": "a calculated one from the Alexandria database"}, "values": {"gap_slope_with_pressure_meV_per_GPa": -152, "gap_slope_with_log_volume_eV": 4.48, "least_direct_gap_slope_with_log_volume_eV": 4.48, "hydrostatic_bulk_modulus_GPa": 29.5}, "ground_state": {"method": "r²SCAN+rVV10", "program": "dft", "energy_above_hull_meV_per_atom": 62, "band_gap_eV": 0.43, "magnetic_order": "none"}, "notes_on_the_results": {"notes": ["With 2% less and more volume (steps of 0.02 in ln V), and the shape and atoms relaxed, the pressure changes by +0.65 and −0.53 GPa, which is a bulk modulus of 29.5 GPa. Each 1% of volume changes a by 0.32%, b by 0.70% and c by −0.02%.", "The r²SCAN+rVV10 gap changes by −95 meV when squeezed and by +85 meV when stretched, so dE/d ln V is 4.48 eV and dE/dP is −151.8 meV per GPa.", "The gap stays direct, so the least direct gap has nearly the same slope.", "Its elastic constants didn't settle whether the structure is mechanically stable, and these results are for it with its symmetry kept.", "The remaining notes are on the crystal's structure and ground state.", "In r²SCAN+rVV10, a gap as narrow as this crystal's is often half the real one, or less."]}, "run_times": {"this_property": ["r²SCAN+rVV10 relaxation in a fixed cell, 8 runs (10 atoms, 270 k-points): from 6 s (1 step) to 12 s (5 steps) on 16 vCPUs (AMD EPYC), summing to 74 s.", "r²SCAN+rVV10 single point with band energies, 3 runs (10 atoms, bands at 52 k-points): from 9 s (160 k-points) to 9 s (144 k-points) on 4 vCPUs (AMD EPYC), summing to 27 s.", "Together these used 22 vCPU-minutes."]}}